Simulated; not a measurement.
{"step": "Cu(C2H5)* → Cu* + C2H5*", "face": "η₂-CuAl(001)", "about": "Part of a network of reactions for the thermal atomic layer deposition of CuAl on itself. The slab was cut from the crystal at rev-vdW-DF2's lattice (a = 12.064, b = 4.085, c = 6.914 Å), and is 11.3 Å thick, with its lowest 70% of atoms held and Al and Cu outermost. That cell is monoclinic, with β = 124.9°. In rev-vdW-DF2 it had the lowest surface energy of 43 endings of 6 low-index faces that aren't polar, each in its smallest cell, at chemical potentials midway between those of the film's equilibria with its two neighbouring solids. In rev-vdW-DF2's tests of this slab with Cl, CO and an adatom, a finer k-mesh than the energies' moved an energy of adsorption by up to 0.02 eV (1.6%), a wider cell (where the site was the same) by 0.01 eV (1.1%), and more held layers by 0.05 eV (3.6%), where the percentages are of those energies' mean size. The film is taken to be this form of the crystal, though it may grow in another, or be amorphous.", "method": "Plane-wave PAW DFT in our DFT code. rev-vdW-DF2 made the structures and vibrations, from starts that learned potentials proposed, and r²SCAN+rVV10, optB88-vdW and RPBE are single points on those structures. optB88-vdW is close kin to rev-vdW-DF2, so their agreement shows little, and RPBE has no dispersion, so it binds large fragments too weakly. A star marks what is adsorbed. Each fragment is alone in its cell on a clean face, where a film that grows is crowded and rough. Energies are electronic, with no zero-point energy unless they say so. The slab is Al60Cu55, with its lowest 80 atoms held, in a cell of 1.23 nm² by 27.5 Å, with a dipole correction. Its k-mesh is 2×2 shifted for structures and 3×3 shifted for energies, which are extrapolated from a Gaussian smearing of 0.2 eV. Each energy had a search for lower electronic states. rev-vdW-DF2's also tested for a magnet, and the other methods have spin only where it found one. Wavenumbers are with the slab held still, so by the reduced mass the stretch of a bond to one of its atoms is too low, by up to about half where that atom is much the lighter. Reactants and products are each at their lowest found, and apart, from runs that aren't among those timed here. Atoms count as bonded within 1.22 times the sum of their covalent radii plus 0.1 Å, and hollows of different stacking aren't told apart.", "search": "The learned potential PET-MAD began 18 scans and 40 guesses with the bonds half made, and refined the lowest, which it also tried at 24 other places. Another learned potential climbed from 32 copies of the lowest tops. DFT tried 1 of the lowest paths, and a lower one may exist. Moves between sites and conformers are taken to be faster than the step. One calculator jumped between all these structures, which is the likely cause of any warning on its trajectory's energy.", "known_errors": ["Against 15 barriers of small molecules on Ru, Rh, Ir and NiAl, derived from measurements (three are those of functionals that match molecular beams, one of them RPBE), the mean absolute error was 0.41 eV (46% of the mean size) in rev-vdW-DF2, 0.50 (55%) in r²SCAN+rVV10, 0.35 (39%) in optB88-vdW and 0.16 (18%) in RPBE. On average rev-vdW-DF2 put the 7 from the gas 0.56 eV (77%) too low, the 5 splittings on the surface 0.29 eV (31%) too low and the 3 recombinations 0.28 eV (22%) too high. In rev-vdW-DF2, 29 differences between them of over 0.2 eV (0.87 on average) were 58% off, and 86% had the right sign. So rev-vdW-DF2 missed our pass mark (0.2 eV and 25%, with differences under 50% off and 85% right in sign). RPBE met it. Trends between faces are barely tested. No measured case had a halogen, a precursor or a large ligand, or was on Mo or a silicide.", "In all 26 whole reactions that were checked against tabulated enthalpies (of metal halides, carbonyls and RuO₄), all four methods put the way from the gaseous precursor to the film too far uphill, by a mean 1.6 to 1.9 eV a molecule (47% to 57% of the mean size). Their spread doesn't show this error, and how it's shared among the steps is unknown.", "A random 162 steps were searched again on PET-MAD alone, about three times as hard and from another seed. In rev-vdW-DF2 its top was over 0.1 eV lower (about 14% of a typical barrier) in 24, and that much higher in 11. Only 10 of the lower ones were converged saddles that lead to the products, and those were at most 0.5 eV lower.", "As a test of the program alone, VASP made r²SCAN+rVV10 single points on the same structures for 1099 steps of smaller fragments without spin. Its barriers differed from our DFT code's by a mean 0.004 eV (0.6% of their mean size), and by at most 0.03."], "outcome": "The top is a saddle that was converged on DFT's forces, with a negative curvature along its mode. DFT relaxations from its two sides gave the structures before and after it. Those could stop at 0.05 eV/Å, so either may be a shelf and no true minimum.", "top_above_the_reactants_eV": {"rev-vdW-DF2": 0.61, "r²SCAN+rVV10": 0.78, "optB88-vdW": 0.56, "RPBE": 0.54, "range": "0.24 eV, 39% of their mean size (0.22 eV without RPBE)"}, "reaction_energy_eV": {"rev-vdW-DF2": 0.04, "r²SCAN+rVV10": 0.29, "optB88-vdW": -0.05, "RPBE": 0.0, "range": "0.34 eV, of values near zero (0.34 eV without RPBE)", "signs": "differ"}, "rates": {"about": "By transition-state theory, at kT/h over the highest in free energy of the top and the two sides, with no tunnelling, diffusion or count of equivalent paths. Where two fragments meet, a constant is per site, and is to be multiplied by both coverages. The adsorbate's atoms vibrate harmonically on a rigid slab, with imaginary modes and those under 50 cm⁻¹ raised to that, which understates the entropy of what is loosely bound.", "°C": [200, 300, 400], "forward": {"rev-vdW-DF2_zero_point_change_to_the_top_eV": 0.0, "rev-vdW-DF2_prefactor_over_the_top_at_300_°C_per_s": "6.9e+12", "log10_rate_constant_per_s": {"rev-vdW-DF2": [6.3, 7.5, 8.3], "r²SCAN+rVV10": [4.6, 6.0, 7.0], "optB88-vdW": [6.9, 8.0, 8.7], "RPBE": [7.1, 8.1, 8.8], "range": [2.5, 2.1, 1.8], "range_without_RPBE": [2.3, 2.0, 1.7]}}, "backward": {"rev-vdW-DF2_zero_point_change_to_the_top_eV": -0.01, "rev-vdW-DF2_prefactor_over_the_top_at_300_°C_per_s": "4.5e+12", "log10_rate_constant_per_s": {"rev-vdW-DF2": [6.6, 7.7, 8.4], "r²SCAN+rVV10": [7.5, 8.4, 9.1], "optB88-vdW": [6.3, 7.4, 8.2], "RPBE": [6.9, 7.9, 8.7], "range": [1.2, 1.0, 0.9], "range_without_RPBE": [1.2, 1.0, 0.9]}}}, "in_rev-vdW-DF2": {"apart": {"Cu(C2H5)*": "Cu to 3 Al and 2 Cu; C to 1 Al", "Cu*": "Cu to 3 Al and 2 Cu", "C2H5*": "C to 1 Al"}, "along_the_path": {"before": {"eV_against_the_top_on_the_structures_mesh": -0.44, "parting_Cu1–C2_Å": 2.24, "bonded": "Cu to 3 Al and 2 Cu; C to 1 Al"}, "top": {"eV_against_the_top_on_the_structures_mesh": 0.0, "parting_Cu1–C2_Å": 3.34, "bonded": "Cu to 2 Al and 2 Cu; C to 1 Al"}, "after": {"eV_against_the_top_on_the_structures_mesh": -0.47, "parting_Cu1–C2_Å": 4.52, "bonded": "Cu to 3 Al and 2 Cu; C to 1 Al"}}, "at_the_top": {"bonds_to_the_slab_Å": {"Cu1–Al(s)": [2.35, 2.39], "Cu1–Cu(s)": [2.56, 2.7], "C2–Al(s)": [2.01]}, "own_bonds_Å": {"C2–H3": 1.11, "C2–H4": 1.11, "C2–C5": 1.53, "C5–H6": 1.1, "C5–H7": 1.1, "C5–H8": 1.1}, "bader_charge_e": -1.26, "bader_charges_e": {"Cu1": -0.55, "C2": -0.62, "H3": -0.04, "H4": -0.03, "C5": 0.03, "H6": -0.02, "H7": -0.02, "H8": -0.01}, "work_function_eV": {"clean": 4.09, "with_it": 4.19}, "d_band_centre_of_the_bonded_atoms_when_clean_eV": -3.82, "largest_move_of_a_slab_atom_Å": 0.37, "wavenumbers_cm-1": "54i 38 69 89 132 159 208 224 447 570 870 917 983 1131 1193 1355 1361 1435 1444 2827 2913 2917 2966 2971", "structure_Å": "Cu1 0.00 0.00 1.08; C2 2.14 -2.28 2.26; H3 1.67 -1.29 2.45; H4 3.23 -2.12 2.38; C5 1.63 -3.32 3.25; H6 2.09 -4.31 3.06; H7 0.54 -3.46 3.16; H8 1.84 -3.05 4.29; Cu(s) -0.56 1.25 -1.25; Cu(s) 0.40 -1.19 -1.15; Al(s) 1.72 1.02 -0.24; Al(s) -1.91 -0.89 0.01; Al(s) 1.81 -2.77 0.34"}}, "run_times": ["a search for a fragment's poses with the learned potential PET-MAD (123 atoms): 1,081 s on 16 vCPUs (AMD EPYC).", "a search for a step's saddles with the learned potential PET-MAD (123 atoms): 2,449 s on 16 vCPUs (Intel Xeon).", "rev-vdW-DF2 search for a saddle and its ends in our DFT code, with the learned potential PET-MAD choosing the steps (123 atoms): 855 s on 16 vCPUs (Intel Xeon).", "rev-vdW-DF2 relaxation of a slab in our DFT code (115 atoms): 109 s on 16 vCPUs (Intel Xeon).", "rev-vdW-DF2 single point on a slab in our DFT code, with a search for lower electronic states, 3 runs (115 to 123 atoms): 61 to 696 s each on 16 vCPUs (AMD EPYC, Intel Xeon).", "r²SCAN+rVV10 single point on a slab in our DFT code, with a search for lower electronic states, 2 runs (115 to 123 atoms): 171 to 342 s each on 16 vCPUs (AMD EPYC).", "optB88-vdW single point on a slab in our DFT code, with a search for lower electronic states, 2 runs (115 to 123 atoms): 68 to 266 s each on 16 vCPUs (AMD EPYC, Intel Xeon).", "RPBE single point on a slab in our DFT code, with a search for lower electronic states, 2 runs (115 to 123 atoms): 43 to 107 s each on 16 vCPUs (AMD EPYC, Intel Xeon).", "searches for saddles and their ends with a learned potential, and not DFT (123 atoms): 46 s on one shared H100.", "rev-vdW-DF2 force constants of an adsorbate by finite differences in our DFT code, 2 runs (123 atoms): 475 to 716 s each on 16 vCPUs (AMD EPYC, Intel Xeon)."]}